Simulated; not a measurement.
{"material": "Pnnm CuSe₂(001) on P2₁/c Pt₅Se₄(001)", "family": "joints between two conductors", "design": {"substrate": "Pt5Se4", "film": "CuSe2", "fit": 1}, "method": "One abrupt interface between two stoichiometric slabs in vacuum, at 0 K, with the film strained to the substrate. Indices are on the axes of each space group's standard setting. Each crystal was relaxed beforehand in r²SCAN+rVV10 in VASP. The learned potential PET-MAD ranked its faces and endings, and with D3 chose the arrangement, and but for magnetic metals and some other magnets set the film's thinning and inner displacements and each slab's far face, which DFT holds as they are. r²SCAN+rVV10 in our DFT code (PAW, 480 eV, dipole correction) relaxed up to 6 Å on each side of the interface, and the same atoms of each slab alone, for up to three pairs of endings. The values are those of the pair with the highest work of separation less the cost of its two cuts, which is the potential's less what the bare slabs gain in DFT.", "check_against_measurements": {"summary": "The works were compared with published values for 30 pairs. The 6 pairs of solid elements, whose values rest on estimated surface energies, were 0.27 J/m² off (root mean square), but the 24 of a metal on a carbide, nitride or boride, mostly measured as liquid drops and then raised by 28% (the median by which the solid metals' calculated surface energies exceed their liquids' measured surface tensions), were 1.3 J/m² too high on average, and their differences hardly beat predicting none (1.15 against 1.26 J/m²). The work functions of 41 faces, nearly all of elements, were 0.31 eV off, and 0.11 eV too low on average. Works between other compounds, and the distance, are unchecked. About a fifth of the library was added after this comparison: most of its magnets, ordered alloys and semimetals, every crystal of over 24 atoms, and those with Pr, Nd or a noble gas.", "properties": {"work of separation": {"bar": "missed, with an error in a change of 1.18 J/m², against a bar of 0.45 and 1.44 for predicting no change", "least_change_taken_as_resolved": "1.45 J/m²"}, "contact potential": {"bar": "missed, with an error in a change of 0.41 eV, against a bar of 0.30 and 0.82 for predicting no change", "least_change_taken_as_resolved": "0.45 eV"}}}, "warnings": ["Nothing tests how far the two crystals would react in time, or whether this interface could be grown. Other faces, endings or oxygen contents can give very different values."], "substrate": {"formula": "Pt5Se4", "space_group": "P2_1/c", "lattice_lengths_A": [6.603, 4.636, 11.174], "face": "(001)", "cells_in_the_ending": 1, "outer_planes_before_relaxing": "Pt, Se₂ at 0.3 Å, Pt₃ at 1.9 Å", "on_the_relaxed_bare_face": "each element's outermost atom lies at a depth of 0.0 Å for Se and 0.0 Å for Pt", "bare_work_function_eV": 5.39}, "film": {"formula": "CuSe2", "space_group": "Pnnm", "lattice_lengths_A": [5.006, 6.195, 3.737], "face": "(001)", "cells_in_the_ending": 1, "outer_planes_before_relaxing": "CuSe₂, CuSe₂ at 1.9 Å", "on_the_relaxed_bare_face": "each element's outermost atom lies at a depth of 0.0 Å for Se and 0.4 Å for Cu", "note": "The lattice lengths are the unstrained crystal's, and the bare levels the strained film's.", "bare_work_function_eV": 5.26}, "fit": "4 cells of CuSe₂(001) on 4 of Pt₅Se₄(001), with [110] along [1-10], in 122.4 Å² and 192 atoms; the film is strained by +2.6% and −3.8% in the plane and +1.2% along its normal", "values": {"work_of_separation_J_per_m2": 0.74, "shortest_distance_across_A": 2.52, "contact_potential_eV": -0.13}, "standard_errors": {}, "definitions": {"work_of_separation_J_per_m2": "The energy to part the interface into two relaxed slabs, with the film still strained.", "shortest_distance_across_A": "The shortest distance between an atom of the substrate and one of the film.", "contact_potential_eV": "The film's work function less the substrate's, on the bare faces that join."}, "search": ["the learned potential PET-MAD, with D3's dispersion, relaxed 32 placings, and has a work of separation of 0.81 J/m² for this one", "Pt₅Se₄ ends, before relaxing and in one cell of its face, in Pt, Se₂ at 0.3 Å, Pt₃ at 1.9 Å", "CuSe₂ ends, before relaxing and in one cell of its face, in CuSe₂, CuSe₂ at 1.9 Å"], "other_endings": [], "bonding": "shortest distance across 2.52 Å (Se–Pt, the film's atom first); contacts within 1.17 times their covalent radii and 0.7 Å of both atoms' shortest: Se–Pt 3.3 per nm² at 2.52–2.57 Å, Cu–Se 1.6 per nm² at 2.56–2.80 Å, Cu–Pt 1.6 per nm² at 2.81–2.84 Å", "structure": {"cell_A": [[4.636, 6.603, 0.0], [-13.909, 6.603, 0.0], [0.0, 0.0, 43.2]], "symbols": "Pt Se Se Pt Pt Pt Se Se Pt Pt Se Se Pt Pt Pt Se Se Pt Pt Se Se Pt Pt Pt Se Se Pt Pt Se Se Pt Pt Pt Se Se Pt Pt Se Se Pt Pt Pt Se Se Pt Pt Se Se Pt Pt Pt Se Se Pt Pt Se Se Pt Pt Pt Se Se Pt Pt Se Se Pt Pt Pt Se Se Pt Pt Se Se Pt Pt Pt Se Se Pt Pt Se Se Pt Pt Pt Se Se Pt Pt Se Se Pt Pt Pt Se Se Pt Pt Se Se Pt Pt Pt Se Se Pt Cu Se Se Cu Se Se Cu Se Se Cu Se Se Cu Se Se Cu Se Se Cu Se Se Cu Se Se Cu Se Se Cu Se Se Cu Se Se Cu Se Se Cu Se Se Cu Se Se Cu Se Se Cu Se Se Cu Se Se Cu Se Se Cu Se Se Cu Se Se Cu Se Se Cu Se Se Cu Se Se Cu Se Se Cu Se Se Cu Se Se Cu Se Se Cu Se Se", "substrate_atoms": 108, "positions_from_the_learned_potential_A": [[-8.51, 10.97, 7.51], [-11.75, 6.33, 7.51], [-5.28, 8.99, 7.61], [-10.1, 5.49, 9.19], [-6.91, 9.85, 9.23], [-8.5, 7.69, 9.16], [-8.66, 10.78, 10.74], [-6.81, 6.82, 10.74], [-5.39, 8.78, 11.07], [-7.71, 12.09, 12.75], [-9.1, 7.47, 13.06], [-6.33, 10.11, 13.13], [-10.81, 6.58, 14.63], [-9.27, 11.0, 14.65], [-7.73, 8.81, 14.67], [-7.58, 11.89, 16.17], [-4.81, 7.92, 16.23], [-6.2, 9.91, 16.54], [-13.17, 6.64, 18.21], [-7.1, 8.57, 18.55], [-5.26, 11.22, 18.56], [-5.37, 7.72, 20.13], [-11.62, 5.56, 20.04], [-8.42, 9.93, 20.11], [-13.22, 6.56, 21.56], [-6.79, 8.98, 21.71], [-5.47, 11.03, 21.97], [-8.51, 4.37, 7.51], [-7.11, 6.33, 7.51], [-0.64, 8.99, 7.61], [-5.47, 5.49, 9.19], [-2.27, 9.85, 9.23], [-3.86, 7.69, 9.16], [-8.66, 4.18, 10.74], [-2.17, 6.82, 10.74], [-0.75, 8.78, 11.07], [-7.71, 5.49, 12.75], [-4.46, 7.47, 13.06], [-6.33, 3.5, 13.13], [-6.18, 6.58, 14.63], [-4.64, 11.0, 14.65], [-3.1, 8.81, 14.67], [-7.58, 5.29, 16.17], [-0.18, 7.92, 16.23], [-6.2, 3.31, 16.54], [-8.51, 6.61, 18.21], [-2.47, 8.61, 18.58], [-5.24, 4.66, 18.57], [-0.76, 7.72, 20.14], [-6.98, 5.56, 20.07], [-3.85, 9.98, 20.15], [-8.68, 6.38, 21.6], [-2.11, 9.19, 21.73], [-5.36, 4.57, 21.93], [0.76, 4.37, 7.51], [2.16, 6.33, 7.51], [-9.91, 8.99, 7.61], [3.81, 5.49, 9.19], [-11.54, 9.85, 9.23], [-13.14, 7.69, 9.16], [0.61, 4.18, 10.74], [-11.44, 6.82, 10.74], [-10.03, 8.78, 11.07], [1.56, 5.49, 12.75], [0.18, 0.87, 13.06], [-10.97, 10.11, 13.13], [3.1, 6.58, 14.63], [0.0, 4.4, 14.65], [1.54, 2.21, 14.67], [1.69, 5.29, 16.17], [-9.45, 7.92, 16.23], [-10.84, 9.91, 16.54], [0.74, 6.61, 18.23], [-11.77, 8.61, 18.54], [-9.85, 11.21, 18.56], [-10.05, 7.73, 20.09], [2.34, 5.52, 20.07], [0.82, 3.33, 20.13], [0.67, 6.35, 21.63], [-11.34, 9.15, 21.73], [-9.94, 11.14, 21.96], [-3.87, 4.37, 7.51], [-2.48, 6.33, 7.51], [-0.64, 2.39, 7.61], [-0.83, 5.49, 9.19], [-2.27, 3.25, 9.23], [0.77, 7.69, 9.16], [-4.02, 4.18, 10.74], [2.47, 6.82, 10.74], [-0.75, 2.18, 11.07], [-3.07, 5.49, 12.75], [0.18, 7.47, 13.06], [-1.69, 3.5, 13.13], [-1.54, 6.58, 14.63], [-4.64, 4.4, 14.65], [-3.1, 2.21, 14.67], [-2.94, 5.29, 16.17], [-0.18, 1.32, 16.23], [-1.56, 3.31, 16.54], [-3.85, 6.63, 18.22], [-2.53, 2.0, 18.54], [-0.61, 4.6, 18.58], [-0.81, 1.13, 20.09], [-2.3, 5.53, 20.1], [-3.87, 3.38, 20.13], [-3.87, 6.5, 21.72], [-2.28, 2.45, 21.82], [-0.78, 4.39, 21.92], [-9.58, 5.37, 35.21], [-6.85, 10.53, 35.69], [-7.66, 6.82, 35.69], [-7.25, 8.67, 33.91], [-4.87, 8.44, 33.67], [-9.63, 8.92, 33.68], [-9.57, 5.39, 31.85], [-6.92, 10.44, 31.87], [-7.57, 6.93, 31.87], [-7.25, 8.68, 29.98], [-4.8, 8.42, 29.98], [-9.7, 8.95, 29.98], [-9.59, 5.35, 28.08], [-6.93, 10.42, 28.04], [-7.59, 6.85, 28.22], [-7.27, 8.48, 26.37], [-4.87, 8.41, 26.16], [-9.64, 8.93, 26.25], [-9.49, 5.52, 24.56], [-6.7, 10.71, 24.13], [-7.6, 6.97, 24.44], [-2.62, 2.07, 35.21], [0.11, 7.23, 35.69], [-0.71, 3.52, 35.69], [-0.3, 5.37, 33.91], [2.08, 5.14, 33.67], [-2.68, 5.62, 33.68], [-2.61, 2.09, 31.85], [0.03, 7.14, 31.87], [-0.62, 3.63, 31.87], [-0.3, 5.38, 29.98], [2.15, 5.12, 29.98], [-2.74, 5.65, 29.98], [-2.6, 2.09, 28.06], [0.05, 7.15, 28.13], [-0.64, 3.67, 28.08], [-0.27, 5.44, 26.21], [2.14, 5.14, 26.17], [-2.71, 5.63, 26.2], [-2.61, 2.15, 24.41], [0.06, 7.26, 24.46], [-0.6, 3.68, 24.29], [-10.74, 10.33, 35.21], [1.26, 2.27, 35.69], [-8.82, 11.78, 35.69], [-13.05, 7.02, 33.91], [-10.67, 6.79, 33.67], [3.12, 7.27, 33.68], [-10.73, 10.34, 31.85], [1.19, 2.19, 31.87], [-8.73, 11.88, 31.87], [-13.05, 7.03, 29.98], [-10.6, 6.77, 29.98], [3.06, 7.3, 29.98], [-10.72, 10.38, 28.07], [1.21, 2.27, 28.21], [-8.74, 11.91, 28.04], [-13.05, 7.23, 26.36], [-10.67, 6.79, 26.25], [3.1, 7.33, 26.14], [-10.8, 10.19, 24.54], [1.19, 2.15, 24.43], [-8.94, 11.64, 24.17], [-3.78, 7.02, 35.21], [-5.69, 5.58, 35.69], [-1.87, 8.47, 35.69], [-6.09, 3.72, 33.91], [-3.71, 3.48, 33.67], [-3.84, 10.57, 33.68], [-3.77, 7.04, 31.85], [-5.76, 5.49, 31.87], [-1.78, 8.58, 31.87], [-6.09, 3.73, 29.98], [-3.64, 3.47, 29.98], [-3.9, 10.6, 29.98], [-3.79, 7.04, 28.06], [-5.74, 5.45, 28.09], [-1.79, 8.56, 28.11], [-6.11, 3.72, 26.21], [-3.67, 3.47, 26.17], [-3.89, 10.59, 26.2], [-3.8, 6.95, 24.47], [-5.77, 5.47, 24.24], [-1.87, 8.49, 24.51]], "relaxed_positions_A": [[-8.51, 10.97, 7.51], [-11.75, 6.33, 7.51], [-5.28, 8.99, 7.61], [-10.1, 5.49, 9.19], [-6.91, 9.85, 9.23], [-8.5, 7.69, 9.16], [-8.66, 10.78, 10.74], [-6.81, 6.82, 10.74], [-5.39, 8.78, 11.07], [-7.71, 12.09, 12.75], [-9.1, 7.47, 13.06], [-6.33, 10.11, 13.13], [-10.81, 6.58, 14.63], [-9.27, 11.0, 14.65], [-7.73, 8.81, 14.67], [-7.58, 11.89, 16.17], [-4.81, 7.92, 16.23], [-6.2, 9.91, 16.54], [-13.16, 6.64, 18.21], [-7.1, 8.57, 18.57], [-5.27, 11.22, 18.56], [-5.38, 7.7, 20.13], [-11.63, 5.54, 20.05], [-8.43, 9.91, 20.15], [-13.23, 6.53, 21.57], [-6.8, 8.95, 21.75], [-5.45, 11.0, 21.98], [-8.51, 4.37, 7.51], [-7.11, 6.33, 7.51], [-0.64, 8.99, 7.61], [-5.47, 5.49, 9.19], [-2.27, 9.85, 9.23], [-3.86, 7.69, 9.16], [-8.66, 4.18, 10.74], [-2.17, 6.82, 10.74], [-0.75, 8.78, 11.07], [-7.71, 5.49, 12.75], [-4.46, 7.47, 13.06], [-6.33, 3.5, 13.13], [-6.18, 6.58, 14.63], [-4.64, 11.0, 14.65], [-3.1, 8.81, 14.67], [-7.58, 5.29, 16.17], [-0.18, 7.92, 16.23], [-6.2, 3.31, 16.54], [-8.52, 6.61, 18.22], [-2.47, 8.61, 18.59], [-5.26, 4.65, 18.58], [-0.75, 7.69, 20.16], [-7.0, 5.54, 20.08], [-3.87, 9.97, 20.17], [-8.67, 6.39, 21.63], [-2.14, 9.16, 21.78], [-5.36, 4.52, 21.95], [0.76, 4.37, 7.51], [2.16, 6.33, 7.51], [-9.91, 8.99, 7.61], [3.81, 5.49, 9.19], [-11.54, 9.85, 9.23], [-13.14, 7.69, 9.16], [0.61, 4.18, 10.74], [-11.44, 6.82, 10.74], [-10.03, 8.78, 11.07], [1.56, 5.49, 12.75], [0.18, 0.87, 13.06], [-10.97, 10.11, 13.13], [3.1, 6.58, 14.63], [0.0, 4.4, 14.65], [1.54, 2.21, 14.67], [1.69, 5.29, 16.17], [-9.45, 7.92, 16.23], [-10.84, 9.91, 16.54], [0.74, 6.6, 18.25], [-11.77, 8.63, 18.55], [-9.84, 11.19, 18.55], [-10.06, 7.71, 20.09], [2.34, 5.47, 20.05], [0.81, 3.32, 20.17], [0.71, 6.32, 21.65], [-11.37, 9.11, 21.78], [-9.97, 11.11, 21.96], [-3.87, 4.37, 7.51], [-2.48, 6.33, 7.51], [-0.64, 2.39, 7.61], [-0.83, 5.49, 9.19], [-2.27, 3.25, 9.23], [0.77, 7.69, 9.16], [-4.02, 4.18, 10.74], [2.47, 6.82, 10.74], [-0.75, 2.18, 11.07], [-3.07, 5.49, 12.75], [0.18, 7.47, 13.06], [-1.69, 3.5, 13.13], [-1.54, 6.58, 14.63], [-4.64, 4.4, 14.65], [-3.1, 2.21, 14.67], [-2.94, 5.29, 16.17], [-0.18, 1.32, 16.23], [-1.56, 3.31, 16.54], [-3.86, 6.63, 18.25], [-2.54, 2.02, 18.55], [-0.62, 4.59, 18.58], [-0.82, 1.12, 20.08], [-2.31, 5.52, 20.1], [-3.9, 3.37, 20.17], [-3.88, 6.47, 21.73], [-2.29, 2.44, 21.85], [-0.8, 4.39, 21.92], [-9.59, 5.37, 35.23], [-6.87, 10.52, 35.71], [-7.68, 6.82, 35.71], [-7.27, 8.66, 33.93], [-4.89, 8.43, 33.69], [-9.65, 8.92, 33.7], [-9.59, 5.38, 31.87], [-6.94, 10.43, 31.89], [-7.59, 6.92, 31.89], [-7.27, 8.67, 30.0], [-4.82, 8.41, 30.0], [-9.71, 8.94, 30.0], [-9.62, 5.34, 28.09], [-6.96, 10.4, 28.08], [-7.6, 6.85, 28.27], [-7.29, 8.51, 26.42], [-4.88, 8.41, 26.22], [-9.67, 8.93, 26.27], [-9.52, 5.5, 24.54], [-6.76, 10.72, 24.17], [-7.62, 6.95, 24.54], [-2.64, 2.07, 35.23], [0.09, 7.22, 35.71], [-0.73, 3.52, 35.71], [-0.32, 5.36, 33.93], [2.06, 5.13, 33.69], [-2.69, 5.61, 33.7], [-2.63, 2.08, 31.87], [0.01, 7.13, 31.89], [-0.63, 3.62, 31.89], [-0.31, 5.37, 30.0], [2.13, 5.11, 30.0], [-2.76, 5.64, 30.0], [-2.61, 2.08, 28.07], [0.02, 7.14, 28.16], [-0.64, 3.67, 28.11], [-0.28, 5.42, 26.23], [2.15, 5.14, 26.19], [-2.74, 5.63, 26.26], [-2.61, 2.19, 24.38], [0.04, 7.29, 24.56], [-0.6, 3.69, 24.34], [-10.75, 10.32, 35.23], [1.25, 2.27, 35.71], [-8.84, 11.77, 35.71], [-13.07, 7.01, 33.93], [-10.69, 6.78, 33.69], [3.1, 7.26, 33.7], [-10.74, 10.33, 31.87], [1.17, 2.18, 31.89], [-8.75, 11.87, 31.89], [-13.06, 7.02, 30.0], [-10.62, 6.76, 30.0], [3.04, 7.29, 30.0], [-10.72, 10.38, 28.08], [1.18, 2.24, 28.25], [-8.75, 11.91, 28.09], [-13.07, 7.19, 26.4], [-10.67, 6.79, 26.27], [3.07, 7.33, 26.17], [-10.78, 10.21, 24.51], [1.18, 2.19, 24.53], [-8.93, 11.68, 24.23], [-3.8, 7.02, 35.23], [-5.71, 5.57, 35.71], [-1.88, 8.47, 35.71], [-6.11, 3.71, 33.93], [-3.73, 3.48, 33.69], [-3.85, 10.57, 33.7], [-3.79, 7.03, 31.87], [-5.78, 5.48, 31.89], [-1.79, 8.57, 31.89], [-6.11, 3.72, 30.0], [-3.66, 3.46, 30.0], [-3.92, 10.6, 30.0], [-3.81, 7.03, 28.09], [-5.78, 5.43, 28.11], [-1.79, 8.57, 28.12], [-6.12, 3.76, 26.2], [-3.67, 3.47, 26.21], [-3.93, 10.59, 26.23], [-3.83, 6.93, 24.49], [-5.8, 5.47, 24.26], [-1.91, 8.49, 24.58]], "largest_force_eV_per_A": 0.019}, "run_times": ["structure search with the learned potential PET-MAD and D3 (192 atoms): 355 s on 16 vCPUs (AMD EPYC).", "r²SCAN+rVV10 relaxation of a slab in our DFT code, 3 runs (84 to 192 atoms): 141 to 1,112 s each on 16 vCPUs (Intel Xeon).", "r²SCAN+rVV10 single point of a slab in our DFT code, 3 runs (84 to 192 atoms): 218 to 699 s each on 16 vCPUs (Intel Xeon)."]}